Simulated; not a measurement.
{"formula": "YCu2", "space_group": "P6/mmm", "property": "relaxed structure and formation energy", "method": {"name": "r²SCAN", "program": "dft", "known_error": "On alloys and other crystals with few anions or none in our tests, it missed measured formation enthalpies by 0.05 eV per atom and volumes by 1.5% on average. Its competing phases and elements may have used any of our builds. Put on one zero, their energies agreed within 0.13 meV per atom in nine of ten, but about one magnetic run in fifty ended in another state."}, "notes": ["A learned potential took the relaxation's first steps, and DFT finished it. No distortion of lower symmetry was looked for, except any that an order of spins or orbitals brings, so the crystal may be unstable against one.", "The hull is built from a list of measured and predicted phases of these elements, in the same method. Most of those were relaxed by a learned potential and then loosely by DFT, which in a few left the potential's cell as it was.", "In our tests the cohesive energies of 22 transition metals missed by 0.4 eV per atom on average, and a compound carries its elements' errors in proportion.", "The states at the Fermi level are averaged over about 0.1 eV.", "The formation energy is relative to hcp Y (ferromagnetic in r²SCAN, unlike the real metal; the moments lower that metal by about 40 meV per Y atom) and fcc Cu."], "values": {"formation_energy_eV_per_atom": -0.236, "energy_above_hull_meV_per_atom": 9, "cohesive_energy_eV_per_atom": 4.21, "band_gap_eV": 0.0, "states_at_fermi_level_per_eV_per_atom": 0.51, "unenhanced_sommerfeld_coefficient_mJ_per_K2_per_mol_of_atoms": 1.2, "density_g_per_cm3": 6.57, "volume_Å3_per_atom": 18.19, "magnetic_order": "none", "dimensions_of_bonding": 3, "is_polar": false, "nearest_neighbours_Å": {"Cu–Cu": 2.42, "Y–Cu": 3.01}, "neighbours": {"Y": "12 Cu at 3.01 Å and 2 Y at 3.58 Å", "Cu": "3 Cu at 2.42 Å and 6 Y at 3.01 Å"}, "lowest_mixture_of_other_formulas": [{"formula": "Y3Cu5", "space_group": "Cmcm", "share_of_atoms": 0.8, "formation_energy_eV_per_atom": -0.238, "structure_is_from": "OQMD"}, {"formula": "YCu5", "space_group": "P6/mmm", "share_of_atoms": 0.2, "formation_energy_eV_per_atom": -0.194, "structure_is_from": "the Materials Project"}], "energy_above_that_mixture_meV_per_atom": -7}, "measured": ["Measured on YCu2 (Imma): Sommerfeld coefficient 2.23 mJ/(K²·mol of atoms) (polycrystal, heat capacity fit).", "Measured on YCu2 (Imma): Sommerfeld coefficient 2.73 mJ/(K² mol of atoms) (from 1.5 to 300 K, from the heat capacity, on a polycrystal).", "Measured on YCu2 (Imma): band gap 0 eV (a metal, no gap).", "Measured on YCu2 (Imma): volume 18.07 Å³/atom (diffraction)."], "structure": {"cell": {"a": 4.193, "c": 3.585}, "sites": [["Y", "1a", 0, 0, 0], ["Cu", "2d", "1/3", "2/3", 0.5]], "relaxed_in": "r²SCAN", "before_relaxation": {"source": "a calculated one from the Open Quantum Materials Database", "space_group": "P6/mmm", "cell": {"a": 4.23, "c": 3.543}, "sites": [["Y", "1a", 0, 0, 0], ["Cu", "2d", "1/3", "2/3", 0.5]]}}, "notes_on_the_results": {"notes": ["The crystal lies 9 meV per atom above another structure of this formula, a measured one (COD 2310298) in space group Imma. That structure has a formation energy of −0.244 eV per atom and 17.6 Å³ per atom, and is listed with 6 atoms in its primitive cell. On its own mesh of k-points, that structure's gap is zero in r²SCAN.", "The relaxed crystal is itself among the listed phases, one built by analogy with a form of LaCu₂.", "No lower state came from starting with parallel or opposed spins."]}, "run_times": {"relaxation_and_ground_state": ["The learned potential PET-MAD, first guess at the structure, which DFT may not use (3 atoms): 12 s on 4 vCPUs (AMD EPYC).", "r²SCAN single point, 9 runs: from 5 s (3 atoms, 810 k-points, light settings) to 21 s (6 atoms, 500 k-points, spin-polarised, light settings) on 4 vCPUs (AMD EPYC), summing to 86 s.", "r²SCAN relaxation (3 atoms, 891 k-points, 5 steps): 10 s on 4 vCPUs (AMD EPYC).", "r²SCAN relaxation (3 atoms, 4,608 k-points, 6 steps): 12 s on 16 vCPUs (AMD EPYC).", "r²SCAN single point with band energies (3 atoms, 1,100 k-points, bands at 308 k-points): 9 s on 4 vCPUs (AMD EPYC).", "Together these used 11 vCPU-minutes."]}}